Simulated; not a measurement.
{"series": "A free film of ZrO2, 6 layers of cations thick, with 4 in each, at its crystal's own lattice, doped with 1 × (2 Ga for Zr and 1 O vacancy) in the cell", "what_changes": "the phase and its face", "about": "These values are gathered from the members' own records, and the series may have further members that aren't given here. A pair of members is compared in the methods that have both. The methods disagree on it if two put it in opposite orders, each by more than any stated margin, and it's otherwise too close to tell if one is within that margin. Signs are counted likewise. A percentage is null where the mean size is within the margin. Agreement between methods doesn't show that they're right.", "quantities": [{"quantity": "the segregation energy from the middle to the top layer, in eV for each atom of the first-named dopant", "methods_and_checks": ["Single points, in VASP unless another code is named, on r²SCAN+rVV10 structures that the learned potential PET-MAD searched, at 0 K with static nuclei. One-shot HSE06 is HSE06's energy and levels on r²SCAN+rVV10's orbitals, without self-consistency. Each member is in the lowest form that was found to keep its phase and its dopants' depth, and their sites in those needn't be alike. r²SCAN+rVV10's segregation energies, against 4 estimated from annealed surfaces (Y in ZrO2 and Al2O3, Ca in MgO and Mg in Al2O3): 143% off on average (our mark is 50%), and 3 are too large in size; 4 of 4 have the right sign. This missed our marks. Their trends across dopants, and the solution energies, are unchecked. A search with twice the effort, from another seed, found a lower form, by over 0.05 eV a cell, in 3 of 35 of the dopants' depths that keep their phase. The largest gain was 1.05 eV a cell, or 70% of their mean solution energy."], "members": [{"member": "monoclinic (P2₁/c), (-111)", "note": "Its record lists doubts. With the dopants in the second layer, the O vacancy has ended at or partly at the top face, so the values there include its own segregation.", "r²SCAN+rVV10": -0.745, "r²SCAN": -0.695, "PBEsol": -0.708, "LDA": -0.782, "one-shot HSE06": -0.704}, {"member": "monoclinic (P2₁/c), (001)", "note": "Its record lists doubts.", "r²SCAN+rVV10": -0.954, "r²SCAN": -0.929, "PBEsol": -0.872, "LDA": -0.943, "one-shot HSE06": -0.921}, {"member": "polar orthorhombic (Pca2₁), (001), with 2 × (OH⁻ added on the polarisation's positive face and H⁺ added on its negative one)", "note": "Its record lists doubts. With the dopants in the middle, the bonds of a face's layer change by 0.44 Å, though the film passes our mark, so the values that count from it include that rearrangement. Its top is the polarisation's negative face.", "r²SCAN+rVV10": -0.812, "r²SCAN": -0.691, "PBEsol": -0.711, "LDA": -0.915, "one-shot HSE06": -0.646}, {"member": "polar orthorhombic (Pca2₁), (100)", "note": "Its record lists doubts. With the dopants in the middle, a lower form only narrowly fails our mark for keeping the phase, so no value here counts from there."}, {"member": "tetragonal (P4₂/nmc), (101)", "note": "Its record lists doubts.", "r²SCAN+rVV10": -0.625, "r²SCAN": -0.64, "PBEsol": -0.529, "LDA": -0.466, "one-shot HSE06": -0.667}], "agreement": {"margin": 0.03, "all methods": {"on_each_member's_sign": {"agree": 4, "disagree": 0}, "on_each_pair's_order": {"agree": 3, "disagree": 1, "too_close_to_tell": 2}}, "r²SCAN against r²SCAN+rVV10": {"on_each_member's_sign": {"agree": 4, "disagree": 0}, "on_each_pair's_order": {"agree": 5, "disagree": 0, "too_close_to_tell": 1}, "mean_difference": 0.0453, "mean_absolute_difference_as_percent_of_the_mean_size": 6.7, "mean_absolute_difference_in_changes_between_members_as_percent_of_their_mean_size": 41.1}, "PBEsol against r²SCAN+rVV10": {"on_each_member's_sign": {"agree": 4, "disagree": 0}, "on_each_pair's_order": {"agree": 5, "disagree": 0, "too_close_to_tell": 1}, "mean_difference": 0.079, "mean_absolute_difference_as_percent_of_the_mean_size": 10.1, "mean_absolute_difference_in_changes_between_members_as_percent_of_their_mean_size": 19.5}, "LDA against r²SCAN+rVV10": {"on_each_member's_sign": {"agree": 4, "disagree": 0}, "on_each_pair's_order": {"agree": 5, "disagree": 0, "too_close_to_tell": 1}, "mean_difference": 0.0075, "mean_absolute_difference_as_percent_of_the_mean_size": 9.9, "mean_absolute_difference_in_changes_between_members_as_percent_of_their_mean_size": 79.1}, "one-shot HSE06 against r²SCAN+rVV10": {"on_each_member's_sign": {"agree": 4, "disagree": 0}, "on_each_pair's_order": {"agree": 4, "disagree": 1, "too_close_to_tell": 1}, "mean_difference": 0.0495, "mean_absolute_difference_as_percent_of_the_mean_size": 9.0, "mean_absolute_difference_in_changes_between_members_as_percent_of_their_mean_size": 60.0}}}, {"quantity": "the segregation energy from the middle to the second layer, in eV for each atom of the first-named dopant", "methods_and_checks": ["Single points, in VASP unless another code is named, on r²SCAN+rVV10 structures that the learned potential PET-MAD searched, at 0 K with static nuclei. One-shot HSE06 is HSE06's energy and levels on r²SCAN+rVV10's orbitals, without self-consistency. Each member is in the lowest form that was found to keep its phase and its dopants' depth, and their sites in those needn't be alike. r²SCAN+rVV10's segregation energies, against 4 estimated from annealed surfaces (Y in ZrO2 and Al2O3, Ca in MgO and Mg in Al2O3): 143% off on average (our mark is 50%), and 3 are too large in size; 4 of 4 have the right sign. This missed our marks. Their trends across dopants, and the solution energies, are unchecked. A search with twice the effort, from another seed, found a lower form, by over 0.05 eV a cell, in 3 of 35 of the dopants' depths that keep their phase. The largest gain was 1.05 eV a cell, or 70% of their mean solution energy."], "members": [{"member": "monoclinic (P2₁/c), (-111)", "note": "Its record lists doubts. With the dopants in the second layer, the O vacancy has ended at or partly at the top face, so the values there include its own segregation.", "r²SCAN+rVV10": -0.354, "r²SCAN": -0.285, "PBEsol": -0.293, "LDA": -0.393, "one-shot HSE06": -0.261}, {"member": "monoclinic (P2₁/c), (001)", "note": "Its record lists doubts.", "r²SCAN+rVV10": -0.263, "r²SCAN": -0.305, "PBEsol": -0.262, "LDA": -0.229, "one-shot HSE06": -0.36}, {"member": "polar orthorhombic (Pca2₁), (100)", "note": "Its record lists doubts. With the dopants in the middle, a lower form only narrowly fails our mark for keeping the phase, so no value here counts from there."}, {"member": "tetragonal (P4₂/nmc), (101)", "note": "Its record lists doubts.", "r²SCAN+rVV10": -0.405, "r²SCAN": -0.404, "PBEsol": -0.33, "LDA": -0.28, "one-shot HSE06": -0.408}], "agreement": {"margin": 0.03, "all methods": {"on_each_member's_sign": {"agree": 3, "disagree": 0}, "on_each_pair's_order": {"agree": 1, "disagree": 2}}, "r²SCAN against r²SCAN+rVV10": {"on_each_member's_sign": {"agree": 3, "disagree": 0}, "on_each_pair's_order": {"agree": 2, "disagree": 0, "too_close_to_tell": 1}, "mean_difference": 0.00933, "mean_absolute_difference_as_percent_of_the_mean_size": 11.0, "mean_absolute_difference_in_changes_between_members_as_percent_of_their_mean_size": 78.2}, "PBEsol against r²SCAN+rVV10": {"on_each_member's_sign": {"agree": 3, "disagree": 0}, "on_each_pair's_order": {"agree": 3, "disagree": 0}, "mean_difference": 0.0457, "mean_absolute_difference_as_percent_of_the_mean_size": 13.4, "mean_absolute_difference_in_changes_between_members_as_percent_of_their_mean_size": 52.1}, "LDA against r²SCAN+rVV10": {"on_each_member's_sign": {"agree": 3, "disagree": 0}, "on_each_pair's_order": {"agree": 2, "disagree": 1}, "mean_difference": 0.04, "mean_absolute_difference_as_percent_of_the_mean_size": 19.4, "mean_absolute_difference_in_changes_between_members_as_percent_of_their_mean_size": 115.5}, "one-shot HSE06 against r²SCAN+rVV10": {"on_each_member's_sign": {"agree": 3, "disagree": 0}, "on_each_pair's_order": {"agree": 2, "disagree": 1}, "mean_difference": -0.00233, "mean_absolute_difference_as_percent_of_the_mean_size": 18.9, "mean_absolute_difference_in_changes_between_members_as_percent_of_their_mean_size": 133.8}}}, {"quantity": "the segregation energy from the second to the top layer, in eV for each atom of the first-named dopant", "methods_and_checks": ["Single points, in VASP unless another code is named, on r²SCAN+rVV10 structures that the learned potential PET-MAD searched, at 0 K with static nuclei. One-shot HSE06 is HSE06's energy and levels on r²SCAN+rVV10's orbitals, without self-consistency. Each member is in the lowest form that was found to keep its phase and its dopants' depth, and their sites in those needn't be alike. r²SCAN+rVV10's segregation energies, against 4 estimated from annealed surfaces (Y in ZrO2 and Al2O3, Ca in MgO and Mg in Al2O3): 143% off on average (our mark is 50%), and 3 are too large in size; 4 of 4 have the right sign. This missed our marks. Their trends across dopants, and the solution energies, are unchecked. A search with twice the effort, from another seed, found a lower form, by over 0.05 eV a cell, in 3 of 35 of the dopants' depths that keep their phase. The largest gain was 1.05 eV a cell, or 70% of their mean solution energy."], "members": [{"member": "monoclinic (P2₁/c), (-111)", "note": "Its record lists doubts. With the dopants in the second layer, the O vacancy has ended at or partly at the top face, so the values there include its own segregation.", "r²SCAN+rVV10": -0.391, "r²SCAN": -0.41, "PBEsol": -0.415, "LDA": -0.389, "one-shot HSE06": -0.443}, {"member": "monoclinic (P2₁/c), (001)", "note": "Its record lists doubts.", "r²SCAN+rVV10": -0.691, "r²SCAN": -0.624, "PBEsol": -0.61, "LDA": -0.714, "one-shot HSE06": -0.562}, {"member": "polar orthorhombic (Pca2₁), (100)", "note": "Its record lists doubts. With the dopants in the middle, a lower form only narrowly fails our mark for keeping the phase, so no value here counts from there.", "r²SCAN+rVV10": -0.675, "r²SCAN": -0.647, "PBEsol": -0.664, "LDA": -0.737, "one-shot HSE06": -0.696}, {"member": "tetragonal (P4₂/nmc), (101)", "note": "Its record lists doubts.", "r²SCAN+rVV10": -0.219, "r²SCAN": -0.236, "PBEsol": -0.199, "LDA": -0.187, "one-shot HSE06": -0.259}], "agreement": {"margin": 0.03, "all methods": {"on_each_member's_sign": {"agree": 4, "disagree": 0}, "on_each_pair's_order": {"agree": 5, "disagree": 0, "too_close_to_tell": 1}}, "r²SCAN against r²SCAN+rVV10": {"on_each_member's_sign": {"agree": 4, "disagree": 0}, "on_each_pair's_order": {"agree": 5, "disagree": 0, "too_close_to_tell": 1}, "mean_difference": 0.0148, "mean_absolute_difference_as_percent_of_the_mean_size": 6.6, "mean_absolute_difference_in_changes_between_members_as_percent_of_their_mean_size": 17.8}, "PBEsol against r²SCAN+rVV10": {"on_each_member's_sign": {"agree": 4, "disagree": 0}, "on_each_pair's_order": {"agree": 5, "disagree": 0, "too_close_to_tell": 1}, "mean_difference": 0.022, "mean_absolute_difference_as_percent_of_the_mean_size": 6.9, "mean_absolute_difference_in_changes_between_members_as_percent_of_their_mean_size": 19.1}, "LDA against r²SCAN+rVV10": {"on_each_member's_sign": {"agree": 4, "disagree": 0}, "on_each_pair's_order": {"agree": 5, "disagree": 0, "too_close_to_tell": 1}, "mean_difference": -0.0127, "mean_absolute_difference_as_percent_of_the_mean_size": 6.0, "mean_absolute_difference_in_changes_between_members_as_percent_of_their_mean_size": 18.1}, "one-shot HSE06 against r²SCAN+rVV10": {"on_each_member's_sign": {"agree": 4, "disagree": 0}, "on_each_pair's_order": {"agree": 5, "disagree": 0, "too_close_to_tell": 1}, "mean_difference": 0.004, "mean_absolute_difference_as_percent_of_the_mean_size": 12.2, "mean_absolute_difference_in_changes_between_members_as_percent_of_their_mean_size": 33.1}}}, {"quantity": "the solution energy in the middle, against the dopants' and the host's own compounds, in eV for each atom of the first-named dopant", "methods_and_checks": ["Single points, in VASP unless another code is named, on r²SCAN+rVV10 structures that the learned potential PET-MAD searched, at 0 K with static nuclei. One-shot HSE06 is HSE06's energy and levels on r²SCAN+rVV10's orbitals, without self-consistency. Each member is in the lowest form that was found to keep its phase and its dopants' depth, and their sites in those needn't be alike. r²SCAN+rVV10's segregation energies, against 4 estimated from annealed surfaces (Y in ZrO2 and Al2O3, Ca in MgO and Mg in Al2O3): 143% off on average (our mark is 50%), and 3 are too large in size; 4 of 4 have the right sign. This missed our marks. Their trends across dopants, and the solution energies, are unchecked. A search with twice the effort, from another seed, found a lower form, by over 0.05 eV a cell, in 3 of 35 of the dopants' depths that keep their phase. The largest gain was 1.05 eV a cell, or 70% of their mean solution energy."], "members": [{"member": "monoclinic (P2₁/c), (-111)", "note": "Its record lists doubts. With the dopants in the second layer, the O vacancy has ended at or partly at the top face, so the values there include its own segregation.", "r²SCAN+rVV10": 1.33, "r²SCAN": 1.272, "PBEsol": 1.223, "LDA": 1.314, "one-shot HSE06": 1.251}, {"member": "monoclinic (P2₁/c), (001)", "note": "Its record lists doubts.", "r²SCAN+rVV10": 0.955, "r²SCAN": 0.929, "PBEsol": 0.884, "LDA": 0.961, "one-shot HSE06": 0.935}, {"member": "polar orthorhombic (Pca2₁), (001), with 2 × (OH⁻ added on the polarisation's positive face and H⁺ added on its negative one)", "note": "Its record lists doubts. With the dopants in the middle, the bonds of a face's layer change by 0.44 Å, though the film passes our mark, so the values that count from it include that rearrangement. Its top is the polarisation's negative face.", "r²SCAN+rVV10": 0.835, "r²SCAN": 0.715, "PBEsol": 0.665, "LDA": 0.831, "one-shot HSE06": 0.638}, {"member": "polar orthorhombic (Pca2₁), (100)", "note": "Its record lists doubts. With the dopants in the middle, a lower form only narrowly fails our mark for keeping the phase, so no value here counts from there."}, {"member": "tetragonal (P4₂/nmc), (101)", "note": "Its record lists doubts.", "r²SCAN+rVV10": 1.021, "r²SCAN": 0.963, "PBEsol": 0.833, "LDA": 0.903, "one-shot HSE06": 0.92}], "agreement": {"margin": 0.03, "all methods": {"on_each_member's_sign": {"agree": 4, "disagree": 0}, "on_each_pair's_order": {"agree": 5, "disagree": 1}}, "r²SCAN against r²SCAN+rVV10": {"on_each_member's_sign": {"agree": 4, "disagree": 0}, "on_each_pair's_order": {"agree": 6, "disagree": 0}, "mean_difference": -0.0655, "mean_absolute_difference_as_percent_of_the_mean_size": 6.3, "mean_absolute_difference_in_changes_between_members_as_percent_of_their_mean_size": 18.2}, "PBEsol against r²SCAN+rVV10": {"on_each_member's_sign": {"agree": 4, "disagree": 0}, "on_each_pair's_order": {"agree": 5, "disagree": 1}, "mean_difference": -0.134, "mean_absolute_difference_as_percent_of_the_mean_size": 12.9, "mean_absolute_difference_in_changes_between_members_as_percent_of_their_mean_size": 26.7}, "LDA against r²SCAN+rVV10": {"on_each_member's_sign": {"agree": 4, "disagree": 0}, "on_each_pair's_order": {"agree": 5, "disagree": 1}, "mean_difference": -0.033, "mean_absolute_difference_as_percent_of_the_mean_size": 3.5, "mean_absolute_difference_in_changes_between_members_as_percent_of_their_mean_size": 24.8}, "one-shot HSE06 against r²SCAN+rVV10": {"on_each_member's_sign": {"agree": 4, "disagree": 0}, "on_each_pair's_order": {"agree": 5, "disagree": 0, "too_close_to_tell": 1}, "mean_difference": -0.0992, "mean_absolute_difference_as_percent_of_the_mean_size": 9.6, "mean_absolute_difference_in_changes_between_members_as_percent_of_their_mean_size": 35.7}}}, {"quantity": "the solution energy in the top layer, against the dopants' and the host's own compounds, in eV for each atom of the first-named dopant", "methods_and_checks": ["Single points, in VASP unless another code is named, on r²SCAN+rVV10 structures that the learned potential PET-MAD searched, at 0 K with static nuclei. One-shot HSE06 is HSE06's energy and levels on r²SCAN+rVV10's orbitals, without self-consistency. Each member is in the lowest form that was found to keep its phase and its dopants' depth, and their sites in those needn't be alike. r²SCAN+rVV10's segregation energies, against 4 estimated from annealed surfaces (Y in ZrO2 and Al2O3, Ca in MgO and Mg in Al2O3): 143% off on average (our mark is 50%), and 3 are too large in size; 4 of 4 have the right sign. This missed our marks. Their trends across dopants, and the solution energies, are unchecked. A search with twice the effort, from another seed, found a lower form, by over 0.05 eV a cell, in 3 of 35 of the dopants' depths that keep their phase. The largest gain was 1.05 eV a cell, or 70% of their mean solution energy."], "members": [{"member": "monoclinic (P2₁/c), (-111)", "note": "Its record lists doubts. With the dopants in the second layer, the O vacancy has ended at or partly at the top face, so the values there include its own segregation.", "r²SCAN+rVV10": 0.586, "r²SCAN": 0.577, "PBEsol": 0.515, "LDA": 0.531, "one-shot HSE06": 0.547}, {"member": "monoclinic (P2₁/c), (001)", "note": "Its record lists doubts.", "r²SCAN+rVV10": 0.0, "r²SCAN": 0.0, "PBEsol": 0.012, "LDA": 0.018, "one-shot HSE06": 0.013}, {"member": "polar orthorhombic (Pca2₁), (001), with 2 × (OH⁻ added on the polarisation's positive face and H⁺ added on its negative one)", "note": "Its record lists doubts. With the dopants in the middle, the bonds of a face's layer change by 0.44 Å, though the film passes our mark, so the values that count from it include that rearrangement. Its top is the polarisation's negative face.", "r²SCAN+rVV10": 0.023, "r²SCAN": 0.024, "PBEsol": -0.046, "LDA": -0.084, "one-shot HSE06": -0.008}, {"member": "polar orthorhombic (Pca2₁), (100)", "note": "Its record lists doubts. With the dopants in the middle, a lower form only narrowly fails our mark for keeping the phase, so no value here counts from there.", "r²SCAN+rVV10": -0.08, "r²SCAN": -0.088, "PBEsol": -0.176, "LDA": -0.207, "one-shot HSE06": -0.146}, {"member": "tetragonal (P4₂/nmc), (101)", "note": "Its record lists doubts.", "r²SCAN+rVV10": 0.396, "r²SCAN": 0.322, "PBEsol": 0.304, "LDA": 0.437, "one-shot HSE06": 0.253}], "agreement": {"margin": 0.03, "all methods": {"on_each_member's_sign": {"agree": 3, "disagree": 0, "too_close_to_tell": 2}, "on_each_pair's_order": {"agree": 9, "disagree": 0, "too_close_to_tell": 1}}, "r²SCAN against r²SCAN+rVV10": {"on_each_member's_sign": {"agree": 3, "disagree": 0, "too_close_to_tell": 2}, "on_each_pair's_order": {"agree": 9, "disagree": 0, "too_close_to_tell": 1}, "mean_difference": -0.018, "mean_absolute_difference_as_percent_of_the_mean_size": 8.5, "mean_absolute_difference_in_changes_between_members_as_percent_of_their_mean_size": 9.2}, "PBEsol against r²SCAN+rVV10": {"on_each_member's_sign": {"agree": 3, "disagree": 0, "too_close_to_tell": 2}, "on_each_pair's_order": {"agree": 9, "disagree": 0, "too_close_to_tell": 1}, "mean_difference": -0.0632, "mean_absolute_difference_as_percent_of_the_mean_size": 31.3, "mean_absolute_difference_in_changes_between_members_as_percent_of_their_mean_size": 13.8}, "LDA against r²SCAN+rVV10": {"on_each_member's_sign": {"agree": 3, "disagree": 0, "too_close_to_tell": 2}, "on_each_pair's_order": {"agree": 9, "disagree": 0, "too_close_to_tell": 1}, "mean_difference": -0.046, "mean_absolute_difference_as_percent_of_the_mean_size": 32.1, "mean_absolute_difference_in_changes_between_members_as_percent_of_their_mean_size": 26.7}, "one-shot HSE06 against r²SCAN+rVV10": {"on_each_member's_sign": {"agree": 3, "disagree": 0, "too_close_to_tell": 2}, "on_each_pair's_order": {"agree": 9, "disagree": 0, "too_close_to_tell": 1}, "mean_difference": -0.0532, "mean_absolute_difference_as_percent_of_the_mean_size": 26.9, "mean_absolute_difference_in_changes_between_members_as_percent_of_their_mean_size": 20.1}}}, {"quantity": "the change in the top's vacuum level over the bottom's, with the dopants in the top layer, in eV", "methods_and_checks": [{"for": ["monoclinic (P2₁/c), (-111)", "monoclinic (P2₁/c), (001)", "polar orthorhombic (Pca2₁), (100)", "tetragonal (P4₂/nmc), (101)"], "about": "Single points, in VASP unless another code is named, on r²SCAN+rVV10 structures that the learned potential PET-MAD searched, at 0 K with static nuclei. One-shot HSE06 is HSE06's energy and levels on r²SCAN+rVV10's orbitals, without self-consistency. Each member is in the lowest form that was found to keep its phase and its dopants' depth, and their sites in those needn't be alike. It hasn't been checked against measurements. A search with twice the effort, from another seed, found a lower form, by over 0.05 eV a cell, in 3 of 35 of the dopants' depths that keep their phase. The largest gain was 1.05 eV a cell, or 70% of their mean solution energy. A doped film often has several nearly tied forms, and which is lowest can change the vacuum's step by 1 eV, or as much as its whole size."}, {"for": ["polar orthorhombic (Pca2₁), (001), with 2 × (OH⁻ added on the polarisation's positive face and H⁺ added on its negative one)"], "about": "Single points, in VASP unless another code is named, on r²SCAN+rVV10 structures that the learned potential PET-MAD searched, at 0 K with static nuclei. One-shot HSE06 is HSE06's energy and levels on r²SCAN+rVV10's orbitals, without self-consistency. Each member is in the lowest form that was found to keep its phase and its dopants' depth, and their sites in those needn't be alike. It hasn't been checked against measurements. A search with twice the effort, from another seed, found a lower form, by over 0.05 eV a cell, in 3 of 35 of the dopants' depths that keep their phase. The largest gain was 1.05 eV a cell, or 70% of their mean solution energy. With hydrogen on the faces, the levels depend on which of several nearly tied arrangements is lowest. In 33 of our first 94 watered films with several forms, those within 0.1 eV of each other differed by over 0.5 eV in the vacuum's step, and by up to 1.9 eV, or 30% of an ionisation energy. A doped film often has several nearly tied forms, and which is lowest can change the vacuum's step by 1 eV, or as much as its whole size."}], "members": [{"member": "monoclinic (P2₁/c), (-111)", "note": "Its record lists doubts. With the dopants in the second layer, the O vacancy has ended at or partly at the top face, so the values there include its own segregation.", "r²SCAN+rVV10": 0.27, "r²SCAN": 0.27, "PBEsol": 0.25, "LDA": 0.26}, {"member": "monoclinic (P2₁/c), (001)", "note": "Its record lists doubts. ", "r²SCAN+rVV10": -0.03, "r²SCAN": -0.03, "PBEsol": -0.01, "LDA": -0.01}, {"member": "polar orthorhombic (Pca2₁), (001), with 2 × (OH⁻ added on the polarisation's positive face and H⁺ added on its negative one)", "note": "Its record lists doubts. With the dopants in the middle, the bonds of a face's layer change by 0.44 Å, though the film passes our mark, so the values that count from it include that rearrangement. Its top is the polarisation's negative face.", "r²SCAN+rVV10": -0.17, "r²SCAN": -0.17, "PBEsol": -0.15, "LDA": -0.14}, {"member": "polar orthorhombic (Pca2₁), (100)", "note": "Its record lists doubts. With the dopants in the middle, a lower form only narrowly fails our mark for keeping the phase, so no value here counts from there.", "r²SCAN+rVV10": 0.38, "r²SCAN": 0.39, "PBEsol": 0.35, "LDA": 0.36}, {"member": "tetragonal (P4₂/nmc), (101)", "note": "Its record lists doubts.", "r²SCAN+rVV10": 0.14, "r²SCAN": 0.14, "PBEsol": 0.13, "LDA": 0.13}], "agreement": {"margin": 0.05, "all methods": {"on_each_member's_sign": {"agree": 4, "disagree": 0, "too_close_to_tell": 1}, "on_each_pair's_order": {"agree": 10, "disagree": 0}}, "r²SCAN against r²SCAN+rVV10": {"on_each_member's_sign": {"agree": 4, "disagree": 0, "too_close_to_tell": 1}, "on_each_pair's_order": {"agree": 10, "disagree": 0}, "mean_difference": 0.002, "mean_absolute_difference_as_percent_of_the_mean_size": 1.0, "mean_absolute_difference_in_changes_between_members_as_percent_of_their_mean_size": 1.4}, "PBEsol against r²SCAN+rVV10": {"on_each_member's_sign": {"agree": 4, "disagree": 0, "too_close_to_tell": 1}, "on_each_pair's_order": {"agree": 10, "disagree": 0}, "mean_difference": -0.004, "mean_absolute_difference_as_percent_of_the_mean_size": 10.1, "mean_absolute_difference_in_changes_between_members_as_percent_of_their_mean_size": 10.0}, "LDA against r²SCAN+rVV10": {"on_each_member's_sign": {"agree": 4, "disagree": 0, "too_close_to_tell": 1}, "on_each_pair's_order": {"agree": 10, "disagree": 0}, "mean_difference": 0.002, "mean_absolute_difference_as_percent_of_the_mean_size": 9.1, "mean_absolute_difference_in_changes_between_members_as_percent_of_their_mean_size": 9.3}}}]}